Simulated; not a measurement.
{"formula": "YOF", "space_group": "Pnma", "property": "Seebeck coefficient against doping and temperature", "of": {"carriers": "holes"}, "method": {"name": "Boltzmann equation at a constant relaxation time, on r²SCAN's bands with spin–orbit coupling", "program": "The DFT code and BoltzTraP2 26.3.1", "known_error": "In our only tests with gaps over 1 eV in r²SCAN, on three oxides and TiCoSb, whose gaps reach 2.2 eV, it fell short of all 14 measured coefficients, typically by a third. Our checks add no k-points between the lines that a note describes, so a value can occasionally be off by several times what they show, above all where many bands cross near an edge, as in a supercell."}, "notes": ["Each mass is that of one parabolic band with as many holes and the same conductivity or Seebeck coefficient.", "While one sign of carrier conducts, the coefficient depends on how the relaxation time changes with energy, and not on its length. The second set of values has scattering in proportion to the density of states, which in doped crystals missed measurements by more, nearly always falling short, and sometimes had the wrong sign.", "Doping only moves the Fermi level in the static crystal's bands, which is crude at 10²¹ per cm³. Phonon drag and polarons are left out, and whether the crystal can be so doped or so heated isn't calculated.", "The remaining notes are on the crystal's structure and ground state.", "The gap in r²SCAN is typically 20 to 30% too narrow, by our tests."], "caution": "Some of these results are doubtful; see the notes after them.", "values": {"net_doping_per_cm3": [1e+18, 1e+19, 1e+20, 1e+21], "seebeck_coefficient_microvolt_per_K": {"300 K": [709, 512, 322, 180], "600 K": [836, 637, 440, 249], "900 K": [875, 676, 478, 281]}, "seebeck_coefficient_with_scattering_by_density_of_states_microvolt_per_K": {"300 K": [610, 412, 221, 85], "600 K": [760, 562, 368, 200], "900 K": [837, 639, 442, 255]}, "seebeck_coefficient_by_axis_microvolt_per_K": {"a": {"300 K": [null, null, null, null], "600 K": [null, null, null, null], "900 K": [null, null, null, null]}, "b": {"300 K": [678, 480, 288, 137], "600 K": [796, 598, 401, 215], "900 K": [846, 648, 450, 256]}, "c": {"300 K": [745, 547, 359, 211], "600 K": [860, 661, 463, 267], "900 K": [888, 689, 491, 291]}}, "conductivity_over_relaxation_time_1e18_per_ohm_m_s": {"300 K": [0.012, 0.12, 1.2, 11], "600 K": [0.011, 0.11, 1.1, 11], "900 K": [0.011, 0.11, 1.1, 11]}, "conductivity_over_relaxation_time_by_axis_1e18_per_ohm_m_s": {"a": {"300 K": [null, null, null, null], "600 K": [null, null, null, null], "900 K": [null, null, null, null]}, "b": {"300 K": [0.018, 0.18, 1.8, 14], "600 K": [0.012, 0.12, 1.2, 11], "900 K": [0.01, 0.1, 1.0, 9.8]}, "c": {"300 K": [0.017, 0.17, 1.7, 19], "600 K": [0.021, 0.21, 2.1, 22], "900 K": [0.023, 0.23, 2.3, 23]}}, "fermi_level_below_the_valence_band_top_eV": {"300 K": [-0.14, -0.08, -0.02, 0.06], "600 K": [-0.35, -0.23, -0.11, 0.02], "900 K": [-0.58, -0.41, -0.23, -0.04]}, "conductivity_mass_in_electron_masses": {"300 K": [2.4, 2.4, 2.4, 2.6], "600 K": [2.5, 2.5, 2.5, 2.5], "900 K": [2.6, 2.6, 2.6, 2.6]}, "seebeck_mass_in_electron_masses": {"300 K": [5.3, 5.3, 5.6, 8.0], "600 K": [7.1, 7.1, 7.1, 7.3], "900 K": [6.4, 6.4, 6.4, 6.3]}, "highest_power_factor_over_relaxation_time_1e10_W_per_m_K2_s": {"300 K": 35, "600 K": 69, "900 K": 86}, "doping_at_that_power_factor_per_cm3": {"300 K": 1e+21, "600 K": 1e+21, "900 K": 1e+21}, "seebeck_coefficient_at_that_power_factor_microvolt_per_K": {"300 K": 180, "600 K": 249, "900 K": 281}, "gap_of_these_bands_eV": 5.62}, "structure": {"cell": {"a": 10.961, "b": 3.697, "c": 4.064}, "sites": [["Y", "4c", 0.1014, 0.25, 0.2467], ["O", "4c", 0.0165, 0.25, 0.7449], ["F", "4c", 0.2736, 0.25, 0.5884]], "relaxed_in": "r²SCAN", "starting_structure": "a calculated one from the Alexandria database"}, "ground_state": {"method": "r²SCAN", "program": "dft", "energy_above_hull_meV_per_atom": 19, "magnetic_order": "none"}, "notes_on_the_results": {"notes": ["The bands have a gap of 5.62 eV, against a gap of 5.62 eV without spin–orbit coupling.", "Within 0.3 eV of their top, the valence bands have maxima at Γ (one valley) and at the zone-boundary point k = (0.5, 0, 0) (one valley, 0.01 eV lower). Here k is in the reciprocal axes of the conventional cell. Valleys with a barrier of under 15 meV between them count as one. Where two bands cross, the interpolation can make the crossing look like a valley.", "The sums count the calculated bands' states within 1.2 eV of the band edges, with BoltzTraP2's limit on the Fermi function's argument (fd._FD_XMAX) set to 60. For the second set, our script finds the mean squared velocity at each energy in bins of 0.005 meV, on up to eight randomly shifted k-meshes.", "BoltzTraP2 interpolated the bands from 501 k-points that symmetry leaves distinct, and misses further points near the edges by about 1 meV. The crystal's lattice planes lie up to 11.0 Å apart, so each k-point near a band edge was put on a line of 12 across the zone, at right angles to those planes. As a check, the sums were repeated with lines of half as many, and with a Fourier series that is smoother from one line to the next, each time with other random shifts. That changes the given tables of Seebeck coefficients and conductivities by 1% or less, with a coefficient's size taken as at least 86 μV/K and at most 500. Any that it changes by over 5%, or doesn't give, is null, as is an axis's coefficient wherever its conductivity is. So is any mass or power factor that rests on one, or itself changes by over 10%, or whose best doping isn't settled.", "The values without an axis are for grains of all orientations side by side. It can conduct under 5% as well along a as it does at best, so the coefficient there is of little use.", "The highest power factor is sought among the dopings of 10¹⁷ to 10²¹ per cm³ that give the coefficient the carriers' own sign, and leave the Fermi level within 0.5 eV of the gap. At 300, 600 and 900 K it is still rising at one of those limits.", "The remaining notes are on the crystal's structure and ground state.", "The crystal lies 19 meV per atom above another structure of this formula, a measured one (COD 2106385) in space group R-3m."]}, "run_times": {"this_property": ["r²SCAN+SOC single point with band energies, 3 runs (12 atoms, 60 k-points): from 9 s (bands at 14 k-points) to 24 s (bands at 185 k-points) on 16 vCPUs (AMD EPYC), summing to 46 s.", "r²SCAN+SOC single point with band energies, 2 runs (12 atoms, 60 k-points, bands at 143 k-points): 55 s to 2.2 min each on 4 vCPUs (Intel Xeon).", "BoltzTraP2, band interpolation and Boltzmann transport, 3 runs (12 atoms, 14 bands): from 37 s to 39 s (both of those: 501 irreducible k-points) on 4 vCPUs (AMD EPYC), summing to 1.9 min.", "BoltzTraP2, band interpolation and search for valleys (12 atoms, 14 bands, 221 irreducible k-points): 3 s on 4 vCPUs (AMD EPYC).", "Together these used 32 vCPU-minutes."]}}